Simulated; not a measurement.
{"formula": "FeNbMoO6", "space_group": "P4_2nm", "property": "band gap", "method": {"name": "HSE06, without phonons or spin–orbit coupling", "program": "dft", "known_error": "In our tests on 44 magnetic insulators of 3d metals, HSE06 missed the measured gap, mostly an edge of absorption, by 0.7 eV on average, and was usually too wide."}, "notes": ["Whether the gap is direct is judged in the zone of the magnetic cell, which is twice as large as the crystal's primitive cell and folds its bands.", "An atomic sphere holds only a third to three quarters of a 4d or 5d ion's spin.", "The remaining notes are on the crystal's structure and ground state.", "The gap in r²SCAN+U may be too narrow, but a U on Mo or W can also open a gap in a crystal that is really a metal.", "r²SCAN+U can choose the wrong magnetic order, or give one to a crystal that really has none."], "caution": "Some of these results are doubtful; see the notes after them.", "structure": {"cell": {"a": 4.683, "c": 9.362}, "sites": [["Fe", "2a", 0, 0, 0], ["Nb", "2a", 0, 0, 0.3382], ["Mo", "2a", 0, 0, 0.6652], ["O", "4c", 0.1934, 0.1934, 0.497], ["O", "4c", 0.2077, 0.2077, 0.8201], ["O", "4c", 0.2151, 0.2151, 0.1766]], "relaxed_in": "r²SCAN+U (U = 2.5 eV on Fe and 2.7 eV on Mo)", "starting_structure": "a calculated one from the Alexandria database"}, "values": {"band_gap_eV": 1.39, "gap_type": "direct", "least_direct_gap_eV": 1.39, "sizes_of_the_largest_moments_within_atomic_spheres_μB": {"Fe": 3.43, "Mo": 0.52}}, "ground_state": {"method": "r²SCAN+U", "program": "dft", "energy_above_hull_meV_per_atom": 56, "band_gap_eV": 0.94, "magnetic_order": "antiferromagnetic"}, "notes_on_the_results": {"notes": ["HSE06 can hold up moments and open a false gap in a compound of a 4d or 5d metal that is really a metal, as many ruthenates and molybdates are."]}, "run_times": {"this_property": ["HSE06 single point with band energies, 2 runs (36 atoms, 32 k-points, bands at 4 k-points, spin-polarised): 92 to 96 s each on 32 vCPUs (AMD EPYC).", "PBEsol+U single point, 2 runs (36 atoms, 9 k-points, spin-polarised): 14 to 20 s each on 4 vCPUs (AMD EPYC).", "PBEsol+U search for the lowest filling of the orbitals (36 atoms, 9 k-points, spin-polarised, light settings): 65 s on 4 vCPUs (AMD EPYC).", "Together these used 1.8 vCPU-hours."]}}